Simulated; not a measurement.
{"formula": "KCaPrCl6", "space_group": "P-31c", "property": "effective masses", "method": {"name": "r²SCAN+rVV10 without spin–orbit coupling or phonons, as the bare bands' conductivity masses, averaged over each edge's carriers at 300 K", "program": "Our DFT code and BoltzTraP2 26.3.1"}, "notes": ["A carrier's mass is the harmonic mean over directions.", "The distance to the next band is the least at one k-point, among the states within 0.1 eV of the edge.", "Real 4f levels, which are left out, can lie within the gap, and then take the place of a band edge.", "The remaining notes are on the crystal's structure and ground state.", "Pr is calculated as trivalent, with its 4f electrons held in the core, so their moment and levels are left out. Its PAW file is pslibrary's, regenerated with an added f projector that was set by agreement with VASP.", "The gap in r²SCAN+rVV10 is usually too narrow, but the 4f levels that are left out, above all Pr's and Tb's, can really lie inside a wide gap, and make the real one narrower still."], "caution": "Some of these results are doubtful; see the notes after them.", "values": {"electron_mass_mₑ": 3.9, "electron_masses_by_direction_mₑ": {"in the ab plane": 3.1, "along c": 8.5}, "electron_density_of_states_mass_mₑ": 8.3, "effective_density_of_conduction_states_at_300_K_per_cm3": 6e+20, "conduction_bottom_at": "M", "distance_to_the_next_conduction_band_eV": 0.0, "hole_mass_mₑ": 4.0, "hole_masses_by_direction_mₑ": {"in the ab plane": 13, "along c": 1.7}, "hole_density_of_states_mass_mₑ": 7.2, "effective_density_of_valence_states_at_300_K_per_cm3": 4.9e+20, "valence_top_at": "Γ", "distance_to_the_next_valence_band_eV": 0.0}, "structure": {"cell": {"a": 7.191, "c": 12.736}, "sites": [["K", "2b", 0, 0, 0], ["Ca", "2c", "1/3", "2/3", 0.25], ["Pr", "2d", "2/3", "1/3", 0.25], ["Cl", "12i", 0.0043, 0.3673, 0.1307]], "relaxed_in": "r²SCAN+rVV10", "starting_structure": "a calculated one from the Alexandria database"}, "ground_state": {"method": "r²SCAN+rVV10", "program": "our DFT code", "energy_above_hull_meV_per_atom": 68, "magnetic_order_without_4f_moments": "none"}, "notes_on_the_results": {"on_the_method": {"known_error": "We have no test on bands as narrow as its electrons' and holes', whose masses depend strongly on the functional, and whose real carriers often hop as small polarons."}}, "run_times": {"this_property": ["Our DFT code, r²SCAN+rVV10 single point with band energies, 5 runs (18 atoms, 32 k-points): from 10 s (bands at 144 k-points) to 1.8 min (bands at 320 k-points) on 16 vCPUs, summing to 3.0 min.", "BoltzTraP2, band interpolation and Boltzmann transport (18 atoms, 18 bands, 184 irreducible k-points): 8 s on 4 vCPUs (AMD EPYC).", "Together these used 49 vCPU-minutes."]}}